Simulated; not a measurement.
{"formula": "Cs3Dy3HfS8", "space_group": "R-3m", "property": "relaxed structure and formation energy", "method": {"name": "r²SCAN+rVV10", "program": "our DFT code"}, "notes": ["A learned potential took the relaxation's first steps, and DFT finished it. No distortion of lower symmetry was looked for, except any that an order of spins or orbitals brings, so the crystal may be unstable against one.", "The values with spin–orbit coupling rest on a further run, with no atom moved. All the others leave it out.", "The hull is built from a list of measured and predicted phases of these elements, in the same method. Most of those were relaxed by a learned potential and then loosely by DFT, which in a few left the potential's cell as it was.", "A label such as S1 counts that element's sites, in the structure's order.", "The formation energy is relative to bcc Cs, hcp Dy (taken without spin, though weak 5d moments would lower that metal by about 20 meV per atom in r²SCAN with 4f frozen), hcp Hf and orthorhombic S₈.", "Our list of phases has no other structure of this formula, so none was compared.", "Dy is calculated as trivalent, with its 4f electrons held in the core, so their moment and levels are left out. Its PAW file is pslibrary's, regenerated with an added f projector that was set by agreement with VASP.", "Holding 4f in the core leaves false steps in formation energy from one lanthanide to the next. The energy above the hull mostly cancels these steps. A frozen 4f shell overstates the lanthanides' contraction. In our r²SCAN tests against measured cells, insulators' volumes were typically 2% too large with Pr or Nd and 1 to 2% too small with Dy to Tm, against 0.5% too large with Y, La or Lu.", "The gap in r²SCAN+rVV10 is usually too narrow, but the 4f levels that are left out, above all Pr's and Tb's, can really lie inside a wide gap, and make the real one narrower still.", "Its values with spin–orbit coupling are our DFT code's without it, plus the changes that VASP finds in r²SCAN, since our DFT code can't add it with our PAW files that hold 4f electrons in the core."], "values": {"formation_energy_eV_per_atom": -2.117, "energy_above_hull_meV_per_atom": 0, "band_gap_eV": 2.15, "gap_is_direct": true, "least_direct_gap_eV": 2.15, "density_g_per_cm3": 4.99, "volume_Å3_per_atom": 29.29, "magnetic_order_without_4f_moments": "none", "formation_energy_with_spin_orbit_eV_per_atom": -2.111, "band_gap_with_spin_orbit_eV": 2.09, "least_direct_gap_with_spin_orbit_eV": 2.09, "dimensions_of_bonding": 3, "is_polar": false, "nearest_neighbours_Å": {"Hf–S": 2.58, "Dy–S": 2.72, "Cs–S": 3.45}, "neighbours": {"Cs": "6 S at 3.45 Å", "Dy": "6 S (2 at 2.72 and 4 at 2.75 Å) [DyS₆ octahedron, angles 81 to 99°]", "Hf": "6 S at 2.58 Å [HfS₆ octahedron]", "S1": "3 Dy at 2.72 Å and 3 Cs at 3.45 Å", "S2": "1 Hf at 2.58 Å, 2 Dy at 2.75 Å and 2 Cs at 3.45 Å"}, "shortest_distances_of_other_pairs_Å": {"Cs–Cs": 3.94, "Dy–Dy": 3.94, "Dy–Hf": 3.94}, "lowest_mixture_of_other_formulas": [{"formula": "CsDyS2", "space_group": "P6_3/mmc", "share_of_atoms": 0.533, "formation_energy_eV_per_atom": -2.181, "structure_is_from": "the Materials Project"}, {"formula": "Dy2HfS5", "space_group": "Pnma", "share_of_atoms": 0.267, "formation_energy_eV_per_atom": -2.219, "structure_is_from": "the Materials Project"}, {"formula": "Cs2HfS3", "space_group": "Cmcm", "share_of_atoms": 0.2, "formation_energy_eV_per_atom": -1.783, "structure_is_by_analogy": true}], "energy_above_that_mixture_meV_per_atom": -6}, "structure": {"cell": {"a": 7.89, "c": 24.452}, "sites": [["Cs", "9d", 0.5, 0, 0.5], ["Dy", "9e", 0.5, 0, 0], ["Hf", "3a", 0, 0, 0], ["S", "6c", 0, 0, 0.2727], ["S", "18h", 0.1574, 0.8426, 0.0586]], "relaxed_in": "r²SCAN+rVV10", "before_relaxation": {"source": "a calculated one from the Alexandria database", "space_group": "R-3m", "cell": {"a": 7.974, "c": 24.662}, "sites": [["Cs", "9d", 0.5, 0, 0.5], ["Dy", "9e", 0.5, 0, 0], ["Hf", "3a", 0, 0, 0], ["S", "6c", 0, 0, 0.2731], ["S", "18h", 0.157, 0.843, 0.058]]}}, "notes_on_the_results": {"notes": ["Through its 6 S, Dy shares edges with 4 Dy and 2 Hf. Through its 6 S, Hf shares edges with 6 Dy. That count leaves out Cs.", "No moments survive from a start with parallel spins.", "The band gap is direct, at Γ.", "In VASP's r²SCAN, the gap with spin–orbit coupling is 2.14 eV, against 2.21 eV without it."], "on_the_method": {"known_error": "On compounds with a large volume per atom in our tests, it missed measured formation enthalpies by 0.06 eV per atom and volumes by 1.7% on average. Its competing phases and elements may have used any of our builds. Put on one zero, their energies agreed within 0.13 meV per atom in nine of ten, but about one magnetic run in fifty ended in another state."}}, "run_times": {"relaxation_and_ground_state": ["The learned potential PET-OMat, first guess at the structure, which DFT may not use (15 atoms): 9 s on 4 vCPUs (AMD EPYC).", "Our DFT code, r²SCAN+rVV10 single point, 2 runs (15 atoms): 13 s (108 k-points) and 19 s (25 k-points, spin-polarised) on 4 vCPUs.", "Our DFT code, r²SCAN+rVV10 relaxation (15 atoms, 25 k-points, 4 steps): 8 s on 16 vCPUs (Intel Xeon).", "Our DFT code, r²SCAN+rVV10 single point with band energies (15 atoms, 25 k-points, bands at 38 k-points): 11 s on 16 vCPUs (Intel Xeon).", "Our DFT code, r²SCAN+rVV10 single point with band energies (15 atoms, 25 k-points, bands at 3 k-points): 8 s on 4 vCPUs (AMD EPYC)."]}}